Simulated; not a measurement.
{"formula": "Rb4Ru2OCl10", "space_group": "I4/mmm", "property": "refractive index and optical absorption", "method": {"name": "r²SCAN+rVV10 by independent particles, moved to HSE06's gap, without excitons, local fields, phonons or spin–orbit coupling", "program": "dft"}, "notes": ["The onsets share the error of HSE06's gap. In our tests on 13 compounds of Ru, Rh or Os without moments, to which it gave under 2.3 eV, HSE06's gap was always wider than the measured one, by 0.35 eV on average.", "Coordinates of k are in the reciprocal axes of the conventional cell."], "caution": "Some of these results are doubtful; see the notes after them.", "structure": {"cell": {"a": 7.265, "c": 17.068}, "sites": [["Rb", "4c", 0, 0.5, 0], ["Rb", "4d", 0, 0.5, 0.25], ["Ru", "4e", 0, 0, 0.105], ["O", "2a", 0, 0, 0], ["Cl", "4e", 0, 0, 0.2416], ["Cl", "16m", 0.2314, 0.2314, 0.1145]], "relaxed_in": "r²SCAN+rVV10", "starting_structure": "a guess, made by putting other elements into another crystal's structure, and relaxing or resizing it with learned potentials"}, "values": {"refractive_index_at_long_wavelengths": 2.21, "electronic_permittivity": 5.09, "refractive_index_at_589_nm": 3.0, "refractive_index_at_589_nm_by_polarisation": {"across c": 1.91, "along c": 5.18}, "birefringence_at_long_wavelengths": 0.99, "birefringence_at_589_nm": 3.27, "abbe_number": null, "onset_of_direct_absorption_at_1_per_μm_eV": 1.89, "onset_above_band_gap_eV": 0.28, "onset_of_direct_absorption_at_10_per_μm_eV": 1.94, "direct_absorption_at_589_nm_per_μm": 50, "efficiency_of_an_ideal_solar_cell_0.5_μm_thick_by_direct_absorption_percent": 18.4}, "ground_state": {"method": "r²SCAN+rVV10", "program": "dft", "energy_above_hull_meV_per_atom": 7, "magnetic_order": "none"}, "notes_on_the_results": {"notes": ["The shift to HSE06's gap, of 0.83 eV, is probably set by d or f levels. It would then be false for the other transitions, and this spectrum far from the real one.", "Every transition is moved up by 0.83 eV, which makes the least direct gap 1.61 eV, as in HSE06. That is also its band gap.", "The transition across r²SCAN+rVV10's least direct gap, at the zone-boundary point k = (0.5, 0.5, 0), is forbidden or nearly so: its Kane energy 2|p|²/m is under 0.01 eV. No transition at that point up to 3.0 eV higher has a mean Kane energy of 1 eV.", "Some polarisation reaches 1 per μm at 1.73 eV, and at 2.02 eV all of them do, a spread of 0.30 eV. By axis, it is first reached at 2.02 eV across c and 1.73 eV along c. In between, the strongest absorption falls back to 0.99 per μm, at 1.86 eV.", "Up to 9 eV, the mean ε₂, smoothed by 0.1 eV, has 6 peaks, of which the lowest in energy and the most prominent are 14 at 2.1 eV, 5.9 at 2.7 eV, 2.9 at 4.8 eV and 3.3 at 6.6 eV.", "Light of 589 nm lies above the direct gap, so the index there is the real part of a complex one, which we haven't tested and which can change fast with the wavelength. The mean index doesn't rise from 656 nm to 486, where it is 3.29 and 2.07, so it has no Abbe number.", "The mean indices, the absorption, its onsets and the efficiency are from n and k averaged over the three principal polarisations, whose permittivities are the eigenvalues of the complex tensor. The electronic permittivity is the mean of those eigenvalues in the static limit, and so needn't be the mean index squared. At 589 nm the three polarisations have indices of 1.91, 1.91 and 5.18, and coefficients 4πk/λ of 2.3, 2.3 and 145 per μm. Where the polarisations differ much, a real film or powder can be far from their mean, depending on its grains' size and orientation. Strong transitions at lower photon energies push at least one polarisation's ε₁ near or below zero there. Local fields and those transitions' lifetimes would move and weaken that resonance, so the values at this wavelength are only rough.", "Sunlight (AM1.5G) offers 25.1 mA/cm² above the band gap of 1.61 eV, of which a film 500 nm thick on a mirror, with no reflection at its front, absorbs 15.4. With only the radiative loss of a perfect absorber with that gap, a film's efficiency would be 18.4%. That is as uncertain as the absorption near the edge.", "At photon energies where a polarisation has a negative ε₁ and an ε₂ under 0.05, it reflects light and hardly absorbs it, so its k counts as zero in the absorption, the onsets and the efficiency. That holds for a uniform film, and for these smeared lines, which have no far tails. Lines with tails could absorb much of that light, and so could a film of very fine grains, unless all three ε₁ are negative. Counting that k would raise the efficiency from 18.4 to 21.7%. Part of the solar current comes from photon energies at which a polarisation has a negative ε₁, and a flat face would reflect over 90% of its light. Leaving those k out would lower the efficiency from 18.4 to 15.8%.", "The shift exceeds the gap that it corrects, so the strength of the absorption near the edge is uncertain.", "Spin–orbit coupling, which is left out, narrows the band gap by 0.06 eV, and may move the onsets by as much.", "The remaining notes are on the crystal's structure and ground state.", "At its size, the gap in r²SCAN+rVV10 is typically 20 to 40% too narrow, by our tests, and can be under half the real one."], "on_the_method": {"known_error": "In our test on pyrite, in which so large a shift was set by d levels, this method put the edge of absorption over 1 eV too high."}}, "run_times": {"this_property": ["HSE06 single point with band energies (17 atoms, 32 k-points, bands at 3 k-points): 19 s on 16 vCPUs (AMD EPYC).", "r²SCAN+rVV10 single point with independent-particle optics (17 atoms, 75 k-points, 163 bands, k·p interpolation between the k-points): 62 s on 4 vCPUs (Intel Xeon).", "r²SCAN+rVV10 single point with independent-particle optics (17 atoms, 75 k-points, 1 k-point for the optics, 36 empty bands): 47 s on 4 vCPUs (Intel Xeon).", "Together these used 12 vCPU-minutes."]}}